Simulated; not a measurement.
{"formula": "CsZnAlAs2", "space_group": "Cmme", "property": "Bader charges", "method": {"name": "r²SCAN+rVV10, with Bader's analysis of the density", "program": "our DFT code", "known_error": "In our tests on over 100 crystals, our DFT code's and VASP's mean charges of an element differed by 0.01 e in the median, and by about 0.3 e at most, in perchlorates, where our DFT code's match a calculation with all the electrons."}, "notes": ["A Bader charge is not an oxidation state: in a salt it's usually smaller, and in an alloy it also counts how the atoms share the space.", "Our own script averages the atoms' charges, and gives any maximum of the density on a bond between two like atoms of a non-metal or metalloid to those atoms.", "The remaining notes are on the crystal's structure and ground state.", "The gap in r²SCAN+rVV10 is typically 20 to 30% too narrow, by our tests."], "structure": {"cell": {"a": 6.164, "b": 14.785, "c": 6.17}, "sites": [["Cs", "4g", 0, 0.25, 0.2342], ["Zn", "4c", 0, 0, 0], ["Al", "4b", 0.25, 0, 0.5], ["As", "8m", 0, 0.1002, 0.7121]], "relaxed_in": "r²SCAN+rVV10", "starting_structure": "a calculated one from the Alexandria database"}, "values": {"mean_charges_e": {"Cs": 0.78, "Zn": 0.4, "Al": 2.02, "As": -1.6}, "mean_basin_volumes_Å3": {"Cs": 37.5, "Zn": 19.2, "Al": 7.6, "As": 38.1}}, "ground_state": {"method": "r²SCAN+rVV10", "program": "our DFT code", "energy_above_hull_meV_per_atom": 70, "magnetic_order": "none"}, "notes_on_the_results": {"notes": ["The remaining notes are on the crystal's structure and ground state.", "The crystal lies 70 meV per atom above another structure of this formula, one from our own calculations in space group I-4m2."]}, "run_times": {"this_property": ["Our DFT code, r²SCAN+rVV10 single point with Bader charges (10 atoms, 144 k-points): 35 s on 4 vCPUs (Intel Xeon)."]}}